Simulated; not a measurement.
{"formula": "Rh3InPbS2", "space_group": "R-3m", "property": "Seebeck coefficient against doping and temperature", "of": {"carriers": "electrons"}, "method": {"name": "Boltzmann equation at a constant relaxation time, on HSE06's bands with spin–orbit coupling, as our own script fitted them to its levels and r²SCAN's", "program": "The DFT code and BoltzTraP2 26.3.1", "known_error": "In our tests on five undoped semimetals at 300 K, it had the wrong sign in two, and missed the measured coefficients by 8 to 79 μV/K, while it gave another, Fe₂VAl, a false gap of about 1 eV. In later tests with the DFT code on ScAs and WSi₂, whose bands overlap by over 1 eV, it had the right signs, and missed their small coefficients by up to 7 μV/K. Our only test on a doped crystal whose bands overlap by over 0.1 eV in r²SCAN was Cu₃SbSe₄, which is really a semiconductor, and there it missed measured coefficients by up to 370 μV/K."}, "notes": ["Each mass is that of one parabolic band with as many electrons and the same conductivity or Seebeck coefficient. Those are of the electrons alone, and count the undoped crystal's own among them.", "The values without an axis are for grains of all orientations side by side.", "While one sign of carrier conducts, the coefficient depends on how the relaxation time changes with energy, and not on its length. The second set of values has scattering in proportion to the density of states, which in doped crystals missed measurements by more, nearly always falling short, and sometimes had the wrong sign. Among undoped semimetals it had the measured sign in CoSi, NbP, NbAs, TaAs and ScAs, but on r²SCAN's bands not in Fe₂VAl.", "Doping only moves the Fermi level in the static crystal's bands, which is crude at 10²¹ per cm³. Phonon drag and polarons are left out, and whether the crystal can be so doped or so heated isn't calculated."], "caution": "Some of these results are doubtful; see the notes after them.", "structure": {"cell": {"a": 5.683, "c": 13.796}, "sites": [["Rh", "9d", 0.5, 0, 0.5], ["In", "3b", 0, 0, 0.5], ["Pb", "3a", 0, 0, 0], ["S", "6c", 0, 0, 0.2829]], "relaxed_in": "r²SCAN", "starting_structure": "a calculated one from the Materials Project"}, "values": {"net_doping_per_cm3": [1e+18, 1e+19, 1e+20, 1e+21], "seebeck_coefficient_microvolt_per_K": {"300 K": [-18, -18, -18, -17], "600 K": [-20, -20, -22, -31], "900 K": [-15, -15, -18, -37]}, "seebeck_coefficient_with_scattering_by_density_of_states_microvolt_per_K": {"300 K": [55, 54, 45, 0], "600 K": [82, 82, 81, 45], "900 K": [72, 73, 75, 73]}, "seebeck_coefficient_by_axis_microvolt_per_K": {"a": {"300 K": [-23, -23, -24, -21], "600 K": [-28, -29, -31, -37], "900 K": [-26, -26, -29, -44]}, "c": {"300 K": [8, 8, 8, 10], "600 K": [20, 19, 18, 7], "900 K": [35, 35, 32, 3]}}, "conductivity_over_relaxation_time_1e18_per_ohm_m_s": {"300 K": [66, 66, 68, 82], "600 K": [68, 68, 69, 82], "900 K": [72, 72, 73, 83]}, "conductivity_over_relaxation_time_by_axis_1e18_per_ohm_m_s": {"a": {"300 K": [81, 82, 84, 110], "600 K": [84, 84, 86, 110], "900 K": [88, 88, 90, 110]}, "c": {"300 K": [35, 35, 35, 31], "600 K": [36, 36, 36, 33], "900 K": [40, 40, 39, 36]}}, "undoped_seebeck_coefficient_microvolt_per_K": {"300 K": -18, "600 K": -20, "900 K": -15}, "undoped_seebeck_coefficient_with_scattering_by_density_of_states_microvolt_per_K": {"300 K": 55, "600 K": 82, "900 K": 72}, "undoped_seebeck_coefficient_by_axis_microvolt_per_K": {"a": {"300 K": -23, "600 K": -28, "900 K": -26}, "c": {"300 K": 8, "600 K": 20, "900 K": 35}}, "undoped_conductivity_over_relaxation_time_1e18_per_ohm_m_s": {"300 K": 66, "600 K": 68, "900 K": 72}, "undoped_conductivity_over_relaxation_time_by_axis_1e18_per_ohm_m_s": {"a": {"300 K": 81, "600 K": 84, "900 K": 88}, "c": {"300 K": 35, "600 K": 36, "900 K": 40}}, "undoped_carriers_of_each_sign_per_cm3": {"300 K": 5.1e+20, "600 K": 5.6e+20, "900 K": 6.3e+20}, "fermi_level_above_the_conduction_band_bottom_eV": {"300 K": [0.08, 0.08, 0.09, 0.17], "600 K": [0.07, 0.07, 0.08, 0.16], "900 K": [0.04, 0.04, 0.05, 0.14]}, "conductivity_mass_in_electron_masses": {"300 K": [0.77, 0.77, 0.78, 0.88], "600 K": [0.84, 0.84, 0.85, 0.92], "900 K": [0.92, 0.92, 0.93, 0.99]}, "seebeck_mass_in_electron_masses": {"300 K": [2.4, 2.4, 2.3, 2.0], "600 K": [2.2, 2.2, 2.2, 2.1], "900 K": [2.2, 2.2, 2.2, 2.1]}, "highest_power_factor_over_relaxation_time_1e10_W_per_m_K2_s": {"300 K": 2.6, "600 K": 8.1, "900 K": 11}, "doping_at_that_power_factor_per_cm3": {"300 K": 5e+20, "600 K": 1e+21, "900 K": 1e+21}, "seebeck_coefficient_at_that_power_factor_microvolt_per_K": {"300 K": -19, "600 K": -31, "900 K": -37}, "overlap_of_these_bands_eV": 0.99}, "ground_state": {"method": "r²SCAN", "program": "dft", "energy_above_hull_meV_per_atom": 23, "magnetic_order": "none"}, "notes_on_the_results": {"notes": ["The bands are r²SCAN's, corrected by a fit to HSE06's own levels at 73 k-points. Near the edges the fit misses a point that is left out of it by about 2 meV, on average.", "The bands have an overlap of 0.99 eV, against an overlap of 0.97 eV in r²SCAN with spin–orbit coupling. A narrow gap or an overlap can change much with the method, and these results with it. HSE06 was made self-consistent on a thin k-mesh, which can widen a narrow gap by about 0.05 eV.", "Within 0.3 eV of their bottom, the conduction bands have minima at a point near k = (0.35, 0.33, 0.01) (6 valleys), at a point near k = (0, 0, 0.96) (2 valleys, 0.27 eV higher) and at Γ (one valley, 0.29 eV higher). Here k is in the reciprocal axes of the conventional cell. Valleys with a barrier of under 15 meV between them count as one.", "BoltzTraP2 interpolated the bands from 800 k-points that symmetry leaves distinct, and misses further points in and around the overlap by about 3 meV.", "If the real crystal has a gap, even HSE06 may leave it too narrow or closed, since the structure was relaxed without one, which can move the bonds that set it.", "The undoped crystal's own electrons and holes change the coefficient by 10 μV/K or more up to 10²¹ per cm³ at 300 K, up to 10²¹ at 600 K and up to 10²¹ at 900 K, and the second set's often at heavier doping and lower temperature too. Those values hang on the overlap, and on giving electrons and holes the same relaxation time.", "The undoped values hang on the overlap, and the coefficient above all on the assumption that electrons and holes have the same relaxation time. At 300, 600 and 900 K the two sets disagree even in its sign, so the bands alone don't settle it.", "The highest power factor is sought among the dopings of 10¹⁷ to 10²¹ per cm³ that give the coefficient the carriers' own sign, and leave the Fermi level within 0.5 eV of the overlap. At 600 and 900 K it is still rising at one of those limits. At 300, 600 and 900 K its coefficient is under 100 μV/K in size, so the carriers' own conduction of heat would leave a poor thermoelectric.", "The remaining notes are on the crystal's structure and ground state.", "The crystal lies 23 meV per atom above another structure of this formula, one from our own calculations in space group R-3m too but with its atoms arranged differently."]}, "run_times": {"this_property": ["r²SCAN+SOC single point with band energies, 11 runs (7 atoms, 432 k-points): from 8 s (bands at 4 k-points) to 26 s (bands at 140 k-points) on 16 vCPUs (AMD EPYC), summing to 3.3 min.", "Gaussian-process model of a hybrid's correction to the bands, 4 runs: 1 to 2 s each on 4 vCPUs (AMD EPYC), summing to 7 s.", "HSE06+SOC single point with band energies, 3 runs (7 atoms, 3×3×3 k-mesh, light settings): from 60 s (bands at 20 k-points) to 1.7 min (bands at 27 k-points) on 16 vCPUs (AMD EPYC), summing to 3.8 min.", "BoltzTraP2, band interpolation and Boltzmann transport (7 atoms, 7 bands, 800 irreducible k-points): 34 s on 4 vCPUs (AMD EPYC).", "BoltzTraP2, band interpolation and search for valleys (7 atoms, 7 bands, 800 irreducible k-points): 28 s on 4 vCPUs (AMD EPYC).", "Together these used 2.0 vCPU-hours."]}}